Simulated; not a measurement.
{"formula": "Pb3ZrTi2O9", "space_group": "Pmm2", "property": "point defect", "of": {"defect": "O vacancy", "site": ["O", "1d", 0.5, 0.5, 0.1114]}, "method": {"name": "HSE06 supercell at one k-point, with the atoms held where r²SCAN left them after a search in PBEsol, and corrected for its size", "program": "VASP 6.6.1, with our DFT code for the band gap and the permittivities, and pydefect 0.10.1 for the correction", "known_error": "Seven anion vacancies' levels were 0.5 eV from measured ones on average."}, "notes": ["In such a compound of Pb and Ti, HSE06's gap may be too wide as well as too narrow, and the levels' depths err with it.", "The remaining notes are on the crystal's structure and ground state.", "The gap in r²SCAN is typically 20 to 30% too narrow, by our tests."], "caution": "Some of these results are doubtful; see the notes after them.", "structure": {"cell": {"a": 3.965, "b": 11.792, "c": 4.367}, "sites": [["Pb", "1a", 0, 0, 0], ["Pb", "2g", 0, 0.3251, 0.0011], ["Zr", "1d", 0.5, 0.5, 0.5586], ["Ti", "2h", 0.5, 0.1622, 0.5511], ["O", "1b", 0, 0.5, 0.6613], ["O", "1c", 0.5, 0, 0.6529], ["O", "1d", 0.5, 0.5, 0.1114], ["O", "2g", 0, 0.1625, 0.6438], ["O", "2h", 0.5, 0.163, 0.1517], ["O", "2h", 0.5, 0.3231, 0.6486]], "relaxed_in": "r²SCAN", "starting_structure": "a calculated one from the Materials Project"}, "values": {"host_band_gap_eV": 3.39, "stable_charges": [2, 1, 0], "further_charges_may_be_stable": true, "transition_levels": [{"charges": "+2/+1", "above_valence_band_eV": 2.97, "below_conduction_band_eV": 0.42}, {"charges": "+1/0", "above_valence_band_eV": null, "below_conduction_band_eV": null}]}, "ground_state": {"method": "r²SCAN", "program": "our DFT code", "energy_above_hull_meV_per_atom": 23, "magnetic_order": "none"}, "notes_on_the_results": {"notes": ["Charges from +2 to 0 were calculated, in a supercell of 90 atoms whose images lie 9.6 Å apart. There, at one mean-value k-point, away from Γ, VASP relaxed seven defect structures with PBEsol, and then, with r²SCAN, the best at each charge that the defect held. A relaxation stops, often at its first step in the second functional, once it is predicted to gain under 4 meV more in the first or 8 meV in the second, and that gain is counted. One that runs out of steps may have up to 50 meV left. The size correction (after Kumagai and Oba) uses a static permittivity of 18 to 131 by axis. Of three sites it is on the one that is lowest at a charge of +2, by 0.82 and 1.05 eV in PBEsol. Its other charges were started only there, and on another site its levels may differ. Of the six sites that O has, only three were calculated.", "VASP then ran HSE06 on two of the defect's structures and on the perfect cell, with the atoms held. Those are the states that were stable in r²SCAN or might become so, and the hybrid hasn't tested any other charge. The valence-band top is the perfect cell's highest level, moved by r²SCAN's step from its k-point to the true top, and the gap of 3.4 eV is HSE06's by our DFT code. These values leave out spin–orbit coupling, which narrows the ground state's gap by 0.02 eV.", "As the Fermi level rises through the gap, the defect's charge goes from +2 to +1, then 0. (+2/+1) lies 2.97 eV above the valence-band top and 0.42 eV below the conduction-band bottom. (+1/0) isn't settled: at a charge of 0, a further electron may well be held like the one before it, but this method can't show by how much. It isn't known whether the defect can turn negative.", "Counting from the valence-band top, the study from r²SCAN's energies, in the same gap, has (+2/+1) at 3.08 eV; (+1/0) not settled. That study's energy at a charge of +1 isn't plain r²SCAN's, whose self-interaction tends to spread a carrier. The trapped electron's energy is taken from its orbital, as calculated in the same structure without that carrier. Not all of that study's levels are settled.", "At a charge of +2, its nearest Zr (at first 1.95 Å away) moves about 0.55 Å outwards. At a charge of +1, with one unpaired electron and 78% of the atoms' spin on one Ti, its nearest Zr (at first 1.95 Å away) moves about 0.6 Å outwards.", "At a charge of +1, HSE06 leaves a force of 1.0 eV/Å, net of any in the perfect cell, on an atom, so that state might gain up to some tenths of an eV by relaxing. With self-interaction taken out, the study in r²SCAN traps an electron 0.31 eV from the conduction-band bottom, at a charge of +1. Methods can differ by half an eV or more on such a carrier, even on one structure.", "Another form of this crystal is 2 meV per atom lower, so this one may be unstable to a distortion that this supercell can't hold."]}, "run_times": {"this_property": ["Our DFT code, r²SCAN single point (15 atoms, 50 k-points): 11 s on 4 vCPUs (AMD EPYC).", "Our DFT code, HSE06 single point with band energies (15 atoms, 50 k-points, bands at 5 k-points): 1.9 min on 16 vCPUs (AMD EPYC).", "Our DFT code, r²SCAN single point with band energies (15 atoms, 96 k-points, bands at 4 k-points): 15 s on 4 vCPUs (AMD EPYC).", "Our DFT code, r²SCAN DFPT Γ-point phonons, permittivity and Born charges with their ground state (15 atoms, 72 k-points, further k-points of its own for the field's response): 53 s on 16 vCPUs (AMD EPYC).", "Our DFT code, r²SCAN DFPT Γ-point phonons with their ground state (15 atoms, 288 k-points): 2.2 min on 16 vCPUs (AMD EPYC).", "pydefect, finite-size charge corrections, 13 runs: 2 to 8 s each on 4 vCPUs, summing to 52 s.", "Its runs, timed or not, include those on the perfect crystal, and the semilocal search for the defect's structures."]}}